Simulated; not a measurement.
{"formula": "MgCdTe2", "space_group": "Pmc2_1", "property": "surface energy and band edges", "of": {"face": "(1 1 0)", "termination": "MgCdTe2, with MgCdTe2 at 1.33 Å beneath it as cut"}, "method": {"name": "r²SCAN+rVV10 on a slab, with HSE06 for the band edges that are marked so", "program": "dft", "known_error": "In our tests on ten faces, ionisation energies were on average 0.4 eV off in HSE06 and 0.8 in r²SCAN, and up to 1.1 and 1.7 too low (MgO), and seven faces' affinities 0.3 and 0.4 eV off on average, and up to 0.9 and 1.2; the surface energy is untested."}, "notes": ["The cut breaks 2.9 Cd–Te (2.83 Å) and 2.9 Mg–Te (2.78 Å) bonds per nm², for the two new faces together.", "The slab is bare and stoichiometric. A learned potential (PET-OMat) chose its cut and starting positions, from which r²SCAN+rVV10 relaxed it, with its middle held. A reconstruction may have been missed.", "The remaining notes are on the crystal's structure and ground state.", "The gap in r²SCAN+rVV10 is typically 20 to 30% too narrow, by our tests.", "With spin–orbit coupling a gap in r²SCAN+rVV10 is usually too narrow, so it needn't be nearer the real one than the gap without."], "values": {"surface_energy_J_per_m2": 0.38, "ionisation_energy_eV": 5.91, "electron_affinity_eV": 3.84, "ionisation_energy_hse06_eV": 6.13, "electron_affinity_hse06_eV": 3.71, "gap_at_face_eV": 2.07, "tensile_surface_stress_averaged_over_directions_N_per_m": 0.2, "outer_atoms_move_out_from_slab_middle_A": {"Te": 0.23, "Mg": -0.66, "Cd": -0.7}}, "structure": {"cell": {"a": 4.588, "b": 7.908, "c": 7.498}, "sites": [["Mg", "2a", 0, 0.1665, 0], ["Cd", "2b", 0.5, 0.3332, 0.4986], ["Te", "2a", 0, 0.1639, 0.6283], ["Te", "2b", 0.5, 0.3293, 0.1211]], "relaxed_in": "r²SCAN+rVV10", "starting_structure": "a calculated one from the Alexandria database", "slab": {"atoms": 40, "thickness_A": 19.8, "surface_cell": {"a": 7.5, "b": 9.14, "gamma": 90.0}}}, "ground_state": {"method": "r²SCAN+rVV10", "program": "dft", "energy_above_hull_meV_per_atom": 4, "magnetic_order": "none"}, "notes_on_the_results": {"notes": ["The values leave out spin–orbit coupling, which takes the crystal's gap from 2.07 to 1.82 eV, and can move both band edges."]}, "run_times": {"this_property": ["The learned potential PET-OMat, first guess at the structure, which DFT may not use (8 atoms): 8 s on 4 vCPUs (AMD EPYC).", "The learned potential PET-OMat, screening and relaxations of candidate slabs, 3 runs (at most 128 atoms): from 32 s (1 face) to 3.7 min (13 faces) on 16 vCPUs (AMD EPYC), summing to 5.0 min.", "r²SCAN+rVV10 relaxation in a fixed cell, 8 runs (cell with vacuum): from 12 s (16 atoms, 12 k-points, 5 steps) to 53 s (40 atoms, 6 k-points, 6 steps) on 16 vCPUs (AMD EPYC), summing to 4.0 min.", "r²SCAN+rVV10 single point, 11 runs: from 13 s (8 atoms, 60 k-points) to 56 s (24 atoms, 15 k-points, cell with vacuum) on 4 vCPUs (AMD EPYC), summing to 5.2 min.", "r²SCAN+rVV10 single point, 5 runs (9 k-points, cell with vacuum): from 12 s (24 atoms) to 31 s (40 atoms) on 16 vCPUs (AMD EPYC), summing to 1.9 min.", "r²SCAN+rVV10 single point with band energies, 4 runs (cell with vacuum): from 28 s (24 atoms, 15 k-points, bands at 22 k-points) to 69 s (40 atoms, 9 k-points, bands at 16 k-points) on 16 vCPUs (AMD EPYC), summing to 3.3 min.", "r²SCAN+rVV10 single point with band energies (8 atoms, 45 k-points, bands at 1 k-point): 10 s on 4 vCPUs (AMD EPYC).", "HSE06 single point with band energies (8 atoms, 45 k-points, bands at 2 k-points): 23 s on 16 vCPUs (AMD EPYC).", "HSE06 single point, 4 runs (cell with vacuum): from 1.7 min (16 atoms, 6 k-points) to 9.8 min (24 atoms, 4 k-points) on 16 vCPUs (AMD EPYC), summing to 22 min.", "Together these used 10 vCPU-hours.", "These runs were for 4 cuts of its faces together."]}}